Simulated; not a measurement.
{"formula": "Ta7S12", "space_group": "C2/m", "property": "magnetic ground state among collinear orders", "method": {"name": "r²SCAN+rVV10", "program": "dft", "known_error": "On metals with no moment on V to Ni or in an f shell in our tests, it told rightly whether a magnet has a net moment or is an antiferromagnet in 4 of 7, gave moments to 7 of 18 that have no magnetic order, and made weak magnets' moments several times too large. Its competing phases and elements may have used one too. Put on one zero, their energies agreed within 0.13 meV per atom in nine of ten, but about one magnetic run in fifty ended in another state."}, "notes": ["The moments are spins alone, and a site's is that within a sphere whose radius is about 0.4 of its atom's shortest bond.", "A label such as Ta1 counts that element's sites, in the structure's order.", "The values with spin–orbit coupling rest on a further run, with no atom moved and the spins started along c. All the others leave it out.", "The magnetic orders were compared without spin–orbit coupling, which is strong on Ta, and can change which is lowest.", "r²SCAN+rVV10 can give a metal moments that are too large, or that the real one lacks, and can choose the wrong order."], "caution": "Some of these results are doubtful; see the notes after them.", "structure": {"cell": {"a": 5.731, "b": 9.923, "c": 12.541, "beta": 98.79}, "sites": [["Ta", "2a", 0, 0, 0], ["Ta", "4i", 0.0849, 0, 0.254], ["Ta", "8j", 0.0842, 0.3333, 0.252], ["S", "4i", 0.2085, 0, 0.6225], ["S", "4i", 0.2928, 0, 0.8767], ["S", "8j", 0.2082, 0.167, 0.1233], ["S", "8j", 0.2063, 0.3326, 0.6226]], "relaxed_in": "r²SCAN+rVV10", "starting_structure": "a calculated one from the Materials Project"}, "values": {"magnetic_order": "antiferromagnetic", "kind_of_order_is_decided_in_this_method": false, "net_moment_μB_per_formula_unit": 0.0, "site_moments_μB": {"Ta1": [0.44, -0.44]}, "with_spin_orbit": {"sizes_of_spin_moments_μB": {"Ta": {"from": 0.01, "to": 0.39}}}, "without_it_on_the_same_k_points": {"sizes_of_spin_moments_μB": {"Ta": {"from": 0.01, "to": 0.42}}}, "list_of_orders": [{"order": "the ground state's order (spins opposed in none of the Ta1–Ta1 pairs at 5.73 Å and all at 12.54 Å)", "energy_meV_per_magnetic_atom": -0.1}, {"order": "parallel spins", "energy_meV_per_magnetic_atom": 0}, {"order": "spins opposed in 2/3 of the Ta1–Ta1 pairs at 5.73 Å and all at 12.54 Å", "energy_meV_per_magnetic_atom": 0.7}, {"order": "spins opposed in 2/3 of the Ta1–Ta1 pairs at 5.73 Å and none at 12.54 Å", "energy_meV_per_magnetic_atom": 5.7}]}, "ground_state": {"method": "r²SCAN+rVV10", "program": "dft", "energy_above_hull_meV_per_atom": 17}, "notes_on_the_results": {"notes": ["By their coarse meshes of k-points, the list's energies can be several meV off.", "The magnetic order is undecided, since the lowest states are too close to rank with confidence. One of them has a net moment of 0.6 μB per formula unit, and the values are for another. Spins are parallel out to 11.46 Å, and opposed in all of the Ta1–Ta1 pairs at 12.54 Å and in all at 12.97 Å. The spins form alternating (001) layers, 12.4 Å apart.", "This is the lowest state found from seven collinear starts. The list's distances and energies, per magnetic atom, are from rougher runs with fewer k-points, on the structure relaxed from parallel spins. With the two compared states relaxed and with the full k-points, this state lies 0.3 meV per magnetic atom below parallel spins. The list leaves out further states, from +5.8 up. The atoms that count as magnetic here are 1/7 of the Ta."]}}